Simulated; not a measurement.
{"formula": "Y8GeSe3S3", "space_group": "R-3m", "property": "band gap", "method": {"name": "HSE06, without phonons or spin–orbit coupling", "program": "dft", "known_error": "In our tests HSE06 closed several narrow gaps, of up to 0.3 eV, and an optical one of 0.75 eV. A zero can also be false where the real crystal has a lower symmetry."}, "notes": ["The calculation keeps the crystal's symmetry, so it could miss a gap that needs orbitals or charges to order, or atoms to pair."], "structure": {"cell": {"a": 7.961, "c": 19.763}, "sites": [["Y", "6c", 0, 0, 0.2575], ["Y", "18h", 0.1642, 0.8358, 0.5878], ["Ge", "3a", 0, 0, 0], ["Se", "9d", 0.5, 0, 0.5], ["S", "9e", 0.5, 0, 0]], "relaxed_in": "r²SCAN", "starting_structure": "a calculated one from the Alexandria database"}, "values": {"band_gap_eV": 0.0}, "ground_state": {"method": "r²SCAN", "program": "dft", "energy_above_hull_meV_per_atom": 16, "band_gap_eV": 0.0, "magnetic_order": "none"}, "run_times": {"this_property": ["HSE06 single point with band energies (15 atoms, 50 k-points, bands at 10 k-points): 53 s on 16 vCPUs (AMD EPYC)."]}}